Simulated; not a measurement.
{"formula": "Ca2(C2O4)Cl2·2H2O", "space_group": "C2/m", "property": "spin–orbit splittings at the band edges", "method": {"name": "r²SCAN with spin–orbit coupling", "program": "dft", "known_error": "In our tests on 11 semiconductors with no atom heavier than tellurium, r²SCAN's split-off energies were typically 5% under the measured ones (in Carrier and Wei, arXiv:cond-mat/0403409), while its gaps are usually too narrow, and its spin splittings have had only one test against measurement (Sakano et al., arXiv:1205.3005)."}, "notes": ["The bands, and so the gap, were made self-consistent with spin–orbit coupling, with no atom moved.", "The crystal has an inversion, which with time reversal keeps every level twofold, so no band's spins are split.", "Coordinates of k are in the reciprocal axes of the conventional cell.", "The remaining notes are on the crystal's structure and ground state.", "The gap in r²SCAN is typically 20 to 30% too narrow, by our tests."], "structure": {"cell": {"a": 9.779, "b": 7.346, "c": 6.931, "beta": 130.84}, "sites": [["Ca", "4i", 0.1364, 0, 0.8866], ["H", "8j", 0.0903, 0.2722, 0.5282], ["C", "4g", 0, 0.3942, 0], ["O", "4h", 0, 0.1895, 0.5], ["O", "8j", 0.1108, 0.3178, 0.9916], ["Cl", "4i", 0.2362, 0, 0.3784]], "relaxed_in": "r²SCAN", "starting_structure": "a measured one from the Crystallography Open Database"}, "values": {"r²SCAN_gap_without_the_coupling_eV": 4.07, "r²SCAN_gap_with_the_coupling_eV": 4.07, "valence_top_at": "near k = (0.59, 0.36, −0.26)", "conduction_bottom_at": "Γ", "valence_spin_splitting_meV": 0, "valence_spin_splitting_coefficient_α_eV_Å": 0, "conduction_spin_splitting_meV": 0, "conduction_spin_splitting_coefficient_α_eV_Å": 0}, "ground_state": {"method": "r²SCAN", "program": "dft", "energy_above_hull_meV_per_atom": 2, "magnetic_order": "none"}, "notes_on_the_results": {"notes": ["Without the coupling, neither edge is a threefold level that lies clear of the other bands, so no split-off energy is given."]}, "run_times": {"this_property": ["r²SCAN+SOC single point with band energies (16 atoms, 45 k-points, with a search for the band edges over many further k-points): 13 s on 16 vCPUs (AMD EPYC)."]}}